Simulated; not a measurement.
{"formula": "Ni3RuPt12", "space_group": "P4/mmm", "property": "electric field gradients and quadrupole couplings", "method": {"name": "r²SCAN", "program": "our DFT code", "known_error": "These runs use our DFT code's usual PAW data, as the ground state did."}, "notes": ["The gradients are for atoms at rest. Vzz is the tensor's principal value of largest size. A coupling is the size of eQVzz/h, for the isotope's tabulated quadrupole moment Q (Stone, IAEA, INDC(NDS)-0833, 2021). A site's number counts its element's sites in the structure's order.", "Spin–orbit coupling is left out, which can move the gradients at and beside Pt. In our tests it moved some heavy elements' by next to nothing, and Bi's in Bi₂Se₃ by over half.", "The gradients are those of the magnetic state, whose order, uneven filling of the orbitals or slight distortion can give a site a gradient or an asymmetry that the structure's symmetry forbids. Where it makes a site's atoms differ, the largest is given. An NQR line leaves out the hyperfine field of that order, which would split it.", "The remaining notes are on the crystal's structure and ground state.", "The magnetic orders were compared without spin–orbit coupling, which is strong on Ru, and can change which is lowest.", "r²SCAN can give a metal moments that are too large, or that the real one lacks, and can choose the wrong order."], "caution": "Some of these results are doubtful; see the notes after them.", "structure": {"cell": {"a": 3.87, "c": 15.498}, "sites": [["Ni", "1a", 0, 0, 0], ["Ni", "2g", 0, 0, 0.2462], ["Ru", "1b", 0, 0, 0.5], ["Pt", "1c", 0.5, 0.5, 0], ["Pt", "1d", 0.5, 0.5, 0.5], ["Pt", "2h", 0.5, 0.5, 0.2475], ["Pt", "4i", 0, 0.5, 0.1233], ["Pt", "4i", 0, 0.5, 0.3718]], "relaxed_in": "r²SCAN", "starting_structure": "a calculated one from the Alexandria database"}, "values": {"sites": {"Ni1": {"Vzz_1e21_V_per_m2": 5.64, "asymmetry": 0.0, "isotope": "61Ni", "quadrupole_coupling_size_MHz": 22.1, "highest_NQR_line_MHz": 11.0}, "Ni2": {"Vzz_1e21_V_per_m2": -9.74, "asymmetry": 0.0, "isotope": "61Ni", "quadrupole_coupling_size_MHz": 38.2, "highest_NQR_line_MHz": 19.1}, "Ru": {"Vzz_1e21_V_per_m2": null}, "Pt1": {"Vzz_1e21_V_per_m2": -3.97, "asymmetry": 0.0, "Vzz_axis": "along c"}, "Pt2": {"Vzz_1e21_V_per_m2": -0.89, "asymmetry": 0.0, "Vzz_axis": "along c"}, "Pt3": {"Vzz_1e21_V_per_m2": -3.32, "asymmetry": 0.0, "Vzz_axis": "along c"}, "Pt4": {"Vzz_1e21_V_per_m2": -3.98, "asymmetry": 0.09, "Vzz_axis": "at right angles to c"}, "Pt5": {"Vzz_1e21_V_per_m2": 1.06, "asymmetry": 0.67, "Vzz_axis": "along c"}}}, "ground_state": {"method": "r²SCAN", "program": "our DFT code", "energy_above_hull_meV_per_atom": 28, "magnetic_order": "ferromagnetic"}, "notes_on_the_results": {"notes": ["In 10²¹ V/m², Vzz comes out as +0.04 (asymmetry 0.00) at Ru. That isn't given as a value, since it changes much with the k-points.", "At Pt1, a coarser mesh of k-points changes the gradient by 5%.", "At Pt2, a coarser mesh of k-points changes the gradient by 6%.", "At Pt5, a coarser mesh of k-points changes the gradient by 21%.", "By Löwdin's projections in our DFT code, Pt1's d orbitals hold 8.97 electrons, and dxy + dx²−y² − (dxz + dyz)/2 − dz² is +0.09, with z along the axis of Vzz; Pt3's d orbitals hold 8.95 electrons, and dxy + dx²−y² − (dxz + dyz)/2 − dz² is +0.07, with z along the axis of Vzz; Pt4's d orbitals hold 8.97 electrons, and dxy + dx²−y² − (dxz + dyz)/2 − dz² is +0.08, with z along the axis of Vzz. These counts move charge from anions to cations, so they compare only between sites with like neighbours, and to about 0.03 electron. A positive imbalance makes Vzz more positive, but uneven p orbitals, which aren't counted, often outweigh it.", "The gradient at Pt1, Pt2, Pt3, Pt4 and Pt5 is what is left of large parts that cancel.", "The gradient at Ni1 and Ni2 is less sure than the known error says. In our repeats of gradients over 0.3 × 10²¹ V/m² that passed our other checks, our DFT code's and VASP's sizes differed by over a quarter at 17 of 48 sites of Ni, against 4% of the sites of most other elements.", "At Ni1 and Ni2, a coarser mesh of k-points may change the gradient by up to a quarter, or by 0.04 × 10²¹ V/m² where it is small.", "We haven't compared a gradient at Pt1, Pt2, Pt3, Pt4 and Pt5 with measurement, so the known error doesn't cover it."]}, "run_times": {"this_property": ["Our DFT code, r²SCAN single point with electric field gradients (16 atoms, 864 k-points, spin-polarised): 75 s on 16 vCPUs (Intel Xeon).", "Our DFT code, r²SCAN single point with electric field gradients on a coarser k-mesh as a check (16 atoms, 392 k-points, spin-polarised): 5.9 min on 4 vCPUs (Intel Xeon).", "Our DFT code, r²SCAN single point (16 atoms, 864 k-points, spin-polarised): 64 s on 16 vCPUs (AMD EPYC).", "Together these used 61 vCPU-minutes."]}}